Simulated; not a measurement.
{"molecule": "LaF3", "what": "How lanthanum trifluoride ionises, takes up an electron and breaks into ions, in the gas", "formula": "F3La", "about": "Each species is calculated as one molecule in vacuum, in its lowest form found. Molecules are chosen to fill series, and some have never been made.", "series": ["The ions of MF3, in the gas", "The ions of LaX3, in the gas", "The ions of LaFₙ, in the gas", "The ions of LaF₃₋ₙClₙ, in the gas", "Ions by the loss of F from MF3, in the gas", "Ions by the loss of X from LaX3, in the gas", "Ions by the loss of F from LaFₙ, in the gas"], "method": {"program": "PySCF 2.15.1, with density fitting. Our own code converges most of its orbitals, by direct minimisation, moves the atoms, and does some of its sums in a faster order.", "structures": "Relaxed in ωB97X-D3(BJ) and def2-TZVP (def2-SVP on C and H past 12 atoms), with core potentials beyond Kr, and with diffuse s and p functions for an anion. Differences of its forces gave the harmonic vibrations. Hirshfeld's charges and spins rest on spherical, spin-restricted Hartree–Fock atoms in their ground configurations, with fractional fillings.", "search": "A neutral's shapes, conformers and spins were searched with the learned potential OrbMol-v2, and then with DFT. Each ion was relaxed in its likely spins, first in def2-SVP, from the neutral's structure, from forms that the potential proposed and, with up to 8 atoms, from stretched and bent ones. It's the lowest form that any start reached, even if its bonds changed. Other isomers weren't searched for, and may lie lower.", "energies": "Differences of single points on those structures, with all electrons and scalar relativity (X2C), in x2c-TZVPPall with diffuse s, p and d functions (on H, x2c-TZVPall with a diffuse s). Each electronic state is the lowest found in ωB97X-D3(BJ), and the other methods start from it. Open shells are unrestricted, and so is a singlet where that was found to lower it. The main method is ωB97M-V, whose VV10 term is added after convergence, and B2GP-PLYP is a double hybrid. Each species has the spin that is lowest in ωB97M-V, unless all three other functionals put another lower. PBE0, and r²SCAN more so, tend to spread a hole or an extra electron too widely, which makes such ions too stable. An anion counts only if it holds its electron, in ωB97M-V and at its own structure, since the energy of one that doesn't depends on the basis.", "CCSD(T)": "On BHandHLYP's determinant of the same state, in x2c-QZVPPall with diffuse s to f functions (on H, x2c-TZVPPall with diffuse s and p). The empty orbitals are cut to the natural ones with fillings over about 10⁻⁴, and MP2 adds the rest. The valence is correlated, with the outer core of groups 1 to 12 and the filled d shell of groups 13 and 14. It isn't extrapolated to a complete basis.", "shared_terms": "Every method's value includes the same spin–orbit shift, from two-component X2C with Boettger's screening, in a split-valence basis, with 30% exact and 70% non-collinear Slater exchange, whose spin part is scaled where a transition metal's spin would otherwise change. In tests that scaling itself lowered a state by up to 0.14 eV (2% of an ionisation energy), and which states had it isn't recorded. The shift can also miss much of a degenerate level's lowering, which matters most in small radicals of heavy metals. Adiabatic values and thresholds are for 0 K, with the same unscaled zero-point energies. Vertical ones have none. An affinity is positive where the anion lies below the neutral.", "neutrals_whose_search_was_refined_in_PBE0-D3(BJ)_in_dft": ["LaF3", "LaF2"]}, "checks_against_measurements": ["On 24 measured vertical ionisation energies of transition metals' compounds (d⁰ and d¹⁰ halides and oxides, metallocenes and two carbonyls), ωB97M-V is off by a mean of 0.22 eV (2.3%), which passes the limit of 5% that was set beforehand, as do its trends. Its mean signed error is -0.7%, and its largest is 0.64 eV. Its differences between related molecules are 32% off, and 27 of the 30 that are clearly not zero have the right sign. The other methods' mean errors are PBE0-D3(BJ) 3.5% on 24, r²SCAN-D4 4.2% on 24, B2GP-PLYP-D3(BJ) 4.2% on 24, CCSD(T) 1.6% on 16.", "On 23 measured adiabatic ionisation energies of transition metals' compounds (small oxides, carbonyls, Cp compounds and three monofluorides), ωB97M-V is off by a mean of 0.22 eV (2.9%), which passes the limit of 5% that was set beforehand, as do its trends. Its mean signed error is -1.8%, and its largest is 0.68 eV. Its differences between related molecules are 16% off, and 37 of the 38 that are clearly not zero have the right sign. The other methods' mean errors are PBE0-D3(BJ) 2.4% on 23, r²SCAN-D4 2.7% on 23, B2GP-PLYP-D3(BJ) 7.1% on 23, CCSD(T) 1.7% on 14.", "On 36 measured adiabatic electron affinities of transition metals' compounds (mostly oxides and carbonyls, with only two halides), ωB97M-V is off by a mean of 0.20 eV (9.8%), which passes the limit of 12% that was set beforehand, as do its trends. It had no case like this one, so this counts as unchecked.", "On 14 measured vertical detachment energies (two thirds of them of metal halides' closed-shell anions), ωB97M-V is off by a mean of 0.13 eV (2.7%), but that is too few to judge. It gave no value for 1 more. Its mean signed error is -2.0%, and its largest is 0.22 eV. Its differences between related molecules are 17% off, and 5 of the 5 that are clearly not zero have the right sign. The other methods' mean errors are PBE0-D3(BJ) 11.1% on 14, r²SCAN-D4 15.0% on 14, B2GP-PLYP-D3(BJ) 5.4% on 14, CCSD(T) 1.2% on 14.", "On 16 measured thresholds of dissociative ionisation (of halomethanes, three hydrides and three carbonyls), ωB97M-V is off by a mean of 0.25 eV (2.1%), which passes the limit of 3% that was set beforehand, as do its trends. It had no case like this one, so this counts as unchecked.", "Vertical affinities and the other thresholds have no check of their own."], "check_of_the_search": "120 of these molecules, of up to 25 atoms, were drawn at random and calculated again from other starts, with twice the search. Of 63 main-group ones, 59 kept their ionisation energies and adiabatic affinity within 0.05 eV (about 0.5% of an ionisation energy), and in 1 a value changed by over 0.2 eV or only one search found the ion. Of 57 with a transition metal, 54 kept their ionisation energies and adiabatic affinity within 0.05 eV (about 0.5% of an ionisation energy), and in none a value changed by over 0.2 eV or only one search found the ion.", "check_in_a_second_code": "Psi4 1.11 repeated ωB97M-V's single points for 56 small molecules drawn at random, from its own first guess and with no search for the electronic state. Of 99 adiabatic ionisation energies and affinities, 88 agree within 0.02 eV (about 0.2% of an ionisation energy, or 1% of an affinity), and 9 differ by over 0.1 eV. In 8 of those Psi4's total energies are the higher, as they would be if it stopped in a higher state. The median difference is 0.3 meV. ", "doubts": ["Some of these results are doubtful; see the notes after them."], "ionisation": {"vertical_ionisation_energy": {"eV": {"ωB97M-V": 12.73, "PBE0-D3(BJ)": 12.15, "r²SCAN-D4": 11.63, "B2GP-PLYP-D3(BJ)": 13.28, "CCSD(T)": 12.98}, "agreement": "They agree on its sign, and span 1.65 eV (13% of ωB97M-V's).", "of_which_eV": {"spin–orbit": -0.03}}, "adiabatic_ionisation_energy": {"eV": {"ωB97M-V": 11.67, "PBE0-D3(BJ)": 11.54, "r²SCAN-D4": 11.32, "B2GP-PLYP-D3(BJ)": 11.86, "CCSD(T)": 11.95}, "agreement": "They agree on its sign, and span 0.63 eV (5% of ωB97M-V's).", "of_which_eV": {"zero-point": 0.0, "spin–orbit": -0.02}}, "the_ion's_relaxation_from_the_neutral's_structure_in_ωB97M-V_eV": -1.08, "the_orbital_that_is_emptied_in_ωB97M-V": {"percent_on": {"F 2p": 93, "La 5p": 5}, "rms_radius_Å": 2.2, "without_that_electron_it_is_a": "doublet"}}, "attachment": {"vertical_electron_affinity": {"eV": {"ωB97M-V": 0.63, "PBE0-D3(BJ)": 0.82, "r²SCAN-D4": 0.78, "B2GP-PLYP-D3(BJ)": 0.76, "CCSD(T)": 0.76}, "agreement": "They agree on its sign, and span 0.19 eV (30% of ωB97M-V's).", "of_which_eV": {"spin–orbit": 0.0}}, "adiabatic_electron_affinity": {"eV": {"ωB97M-V": 0.7, "PBE0-D3(BJ)": 0.86, "r²SCAN-D4": 0.83, "B2GP-PLYP-D3(BJ)": 0.85, "CCSD(T)": 0.86}, "agreement": "They agree on its sign, and span 0.16 eV (23% of ωB97M-V's).", "of_which_eV": {"zero-point": 0.01, "spin–orbit": 0.01}}, "anion's_vertical_detachment_energy": {"eV": {"ωB97M-V": 0.91, "PBE0-D3(BJ)": 1.08, "r²SCAN-D4": 1.01, "B2GP-PLYP-D3(BJ)": 1.04, "CCSD(T)": 1.06}, "agreement": "They agree on its sign, and span 0.17 eV (19% of ωB97M-V's).", "of_which_eV": {"spin–orbit": 0.0}}, "the_ion's_relaxation_from_the_neutral's_structure_in_ωB97M-V_eV": -0.06, "the_extra_electron's_orbital_in_the_relaxed_anion_in_ωB97M-V": {"percent_on": {"La 6s": 50, "La 5d": 19, "beyond the free atoms' filled and partly filled shells": 30}, "rms_radius_Å": 2.9, "without_that_electron_it_is_a": "singlet"}}, "breaking": {"a_threshold_is": "The least energy that an electron has to bring, for two parts at rest in their lowest forms. An ion can appear later than that, since no barrier or rate of breaking is calculated, and attachment happens only at the molecule's resonances, which aren't calculated either. A negative threshold means that the step gives out energy. To break a bond into neutrals or an ion pair, an electron usually has to excite the molecule first, which can take several eV more than the energy given. Only the breaks that are listed were calculated, and another, such as one within a ligand or the loss of H2 or HX, may need less.", "breaks": [{"parts": [{"species": "LaF2", "name": "lanthanum difluoride", "spins": {"LaF2": "doublet", "LaF2⁺": "singlet", "LaF2⁻": "singlet"}, "in_ωB97M-V_eV": {"adiabatic ionisation energy": 5.55, "adiabatic electron affinity": 0.91}}, {"species": "F", "name": "fluorine atom", "spins": {"F": "doublet", "F⁺": "triplet", "F⁻": "singlet"}, "in_ωB97M-V_eV": {"adiabatic ionisation energy": 17.43, "adiabatic electron affinity": 3.34}}], "thresholds": [{"bond dissociation energy at 0 K": "LaF3 → LaF2 + F", "eV": {"ωB97M-V": 6.74, "PBE0-D3(BJ)": 6.51, "r²SCAN-D4": 6.62, "B2GP-PLYP-D3(BJ)": 6.61, "CCSD(T)": 6.66}, "agreement": "They agree on its sign, and span 0.23 eV (3% of ωB97M-V's).", "of_which_eV": {"zero-point": -0.04, "spin–orbit": -0.01}}, {"dissociative ionisation": "e⁻ + LaF3 → LaF2⁺ + F + 2 e⁻", "eV": {"ωB97M-V": 12.29, "PBE0-D3(BJ)": 12.2, "r²SCAN-D4": 12.26, "B2GP-PLYP-D3(BJ)": 12.31, "CCSD(T)": 12.29}, "agreement": "They agree on its sign, and span 0.11 eV (1% of ωB97M-V's).", "of_which_eV": {"zero-point": -0.03, "spin–orbit": 0.0}, "dissociation_energy_of_LaF3⁺_into_these_in_ωB97M-V_eV": 0.62}, {"dissociative ionisation": "e⁻ + LaF3 → LaF2 + F⁺ + 2 e⁻", "eV": {"ωB97M-V": 24.17, "PBE0-D3(BJ)": 23.94, "r²SCAN-D4": 24.14, "B2GP-PLYP-D3(BJ)": 23.98, "CCSD(T)": 23.99}, "agreement": "They agree on its sign, and span 0.23 eV (1% of ωB97M-V's).", "of_which_eV": {"zero-point": -0.04, "spin–orbit": -0.01}, "dissociation_energy_of_LaF3⁺_into_these_in_ωB97M-V_eV": 12.49}, {"dissociative attachment": "e⁻ + LaF3 → LaF2⁻ + F", "eV": {"ωB97M-V": 5.83, "PBE0-D3(BJ)": 5.67, "r²SCAN-D4": 5.92, "B2GP-PLYP-D3(BJ)": 5.68, "CCSD(T)": 5.57}, "agreement": "They agree on its sign, and span 0.35 eV (6% of ωB97M-V's).", "of_which_eV": {"zero-point": -0.05, "spin–orbit": 0.0}, "dissociation_energy_of_LaF3⁻_into_these_in_ωB97M-V_eV": 6.53}, {"dissociative attachment": "e⁻ + LaF3 → LaF2 + F⁻", "eV": {"ωB97M-V": 3.4, "PBE0-D3(BJ)": 3.29, "r²SCAN-D4": 3.33, "B2GP-PLYP-D3(BJ)": 3.26, "CCSD(T)": 3.32}, "agreement": "They agree on its sign, and span 0.14 eV (4% of ωB97M-V's).", "of_which_eV": {"zero-point": -0.04, "spin–orbit": -0.01}, "dissociation_energy_of_LaF3⁻_into_these_in_ωB97M-V_eV": 4.11}, {"ion pair": "e⁻ + LaF3 → LaF2⁺ + F⁻ + e⁻", "eV": {"ωB97M-V": 8.95, "PBE0-D3(BJ)": 8.98, "r²SCAN-D4": 8.97, "B2GP-PLYP-D3(BJ)": 8.96, "CCSD(T)": 8.95}, "agreement": "They agree on its sign, and span 0.03 eV (0% of ωB97M-V's).", "of_which_eV": {"zero-point": -0.03, "spin–orbit": 0.01}}]}], "notes": ["In ωB97M-V the lowest dissociative ionisation here is e⁻ + LaF3 → LaF2⁺ + F + 2 e⁻, at 12.29 eV. It's the lowest in the other methods too.", "In ωB97M-V the lowest dissociative attachment here is e⁻ + LaF3 → LaF2 + F⁻, at 3.40 eV. It's the lowest in the other methods too."]}, "structures": [{"species": "LaF3", "spin": "singlet", "in_ωB97X-D3(BJ)": {"parts": [{"part": "La", "count": 1, "Hirshfeld_charge_e": 1.21}, {"part": "F", "count": 3, "distances_Å": {"La–F": 2.156}, "Hirshfeld_charge_e": -0.4}], "angles_degrees": {"F–La–F": [117]}, "zero_point_energy_eV": 0.115, "harmonic_wavenumbers_cm⁻¹": "52 122 124 515 515 527", "atoms_Å": "La 0.000 0.000 0.000; F -0.238 -0.379 -2.109; F 1.758 1.093 0.605; F -0.719 -1.521 1.349"}}, {"species": "LaF3⁺", "spin": "doublet", "⟨S²⟩_in_ωB97M-V": 0.76, "starts_relaxed": {"by the learned potential": 18, "by DFT": 7}, "in_ωB97X-D3(BJ)": {"parts": [{"part": "La", "count": 1, "Hirshfeld_charge_e": 1.53, "Hirshfeld_spin": -0.02}, {"part": "F", "count": 1, "distances_Å": {"La–F": 2.055}, "Hirshfeld_charge_e": -0.3, "Hirshfeld_spin": 0.0}, {"part": "F", "count": 2, "distances_Å": {"La–F": 2.272}, "Hirshfeld_charge_e": -0.11, "Hirshfeld_spin": 0.51}], "angles_degrees": {"F–La–F": [51, 113]}, "zero_point_energy_eV": 0.119, "harmonic_wavenumbers_cm⁻¹": "80 101 256 361 504 613", "atoms_Å": "La 0.000 0.000 0.000; F -0.539 -1.148 -1.617; F 2.238 0.005 0.392; F 1.182 -1.156 1.551"}}, {"species": "LaF3⁻", "spin": "doublet", "⟨S²⟩_in_ωB97M-V": 0.75, "starts_relaxed": {"by the learned potential": 18, "by DFT": 7}, "in_ωB97X-D3(BJ)": {"parts": [{"part": "La", "count": 1, "Hirshfeld_charge_e": 0.31, "Hirshfeld_spin": 0.98}, {"part": "F", "count": 3, "distances_Å": {"La–F": 2.202}, "Hirshfeld_charge_e": -0.44, "Hirshfeld_spin": 0.01}], "angles_degrees": {"F–La–F": [109]}, "zero_point_energy_eV": 0.106, "harmonic_wavenumbers_cm⁻¹": "112 114 116 450 451 470", "atoms_Å": "La 0.000 0.000 0.000; F 0.028 -0.585 -2.123; F 1.968 0.830 0.539; F -0.388 -1.783 1.233"}}], "notes_on_the_results": {"doubts": ["In B2GP-PLYP-D3(BJ), LaF3⁺ at the neutral's structure slid away from the electronic state that it started in."]}, "run_times": ["ωB97X-D3(BJ) relaxations of a neutral species, with its vibrations, and its single points in four functionals and with spin–orbit coupling, and its ions at that structure, its Hartree–Fock orbitals and its dipole in small fields, in PySCF, 3 runs (1 to 4 atoms): 14 to 311 s each on 4 vCPUs (AMD EPYC).", "CCSD(T) in a quadruple-zeta basis, in PySCF, 9 runs (3 to 4 atoms): 55 to 615 s each on 8 vCPUs (AMD EPYC).", "search over the ions' shapes, conformers and spins, with the learned potential OrbMol-v2, 2 runs (3 to 4 atoms): 17 to 21 s each on 4 vCPUs (AMD EPYC).", "ωB97X-D3(BJ) relaxations of a cation, with its vibrations, and its single points in four functionals and with spin–orbit coupling, in PySCF, 3 runs (1 to 4 atoms): 10 to 501 s each on 4 vCPUs (AMD EPYC).", "ωB97X-D3(BJ) relaxations of an anion, with its vibrations, and its single points in four functionals and with spin–orbit coupling, in PySCF, 3 runs (1 to 4 atoms): 13 to 347 s each on 4 vCPUs (AMD EPYC).", "CCSD(T) in a quadruple-zeta basis, in PySCF, 3 runs (1 atoms): 7 to 8 s each on 4 vCPUs (AMD EPYC)."]}